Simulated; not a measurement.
{"film": "amorphous In–Ga–Zn oxide (In:Ga:Zn = 3:1:1)", "defect": "one H in an oxygen vacancy", "series": "Single H atoms in oxygen vacancies in amorphous In–Ga–Zn oxide (In:Ga:Zn = 3:1:1), from site to site", "method": "Plane-wave PAW DFT in our DFT code, at the one k-point (¼, ¼, ¼) and at the film's own fixed lattice. r²SCAN found the structures, with the middle of a smooth cutoff at 330 eV in the searches and then at 540 eV. HSE06, DD-PBE0 and HISS are single points at those structures, at 510 eV. DD-PBE0 has 1/ε∞ = 0.26 of exact exchange, by the film's calculated ε∞, and HISS is a double range-separated hybrid. An even number of electrons was relaxed without spin, and then tested for a lower magnetic state in r²SCAN, but in the hybrids only at saddles with a narrow gap. \"HSE06, relaxed\" is no single point, but has each structure converged again in HSE06. At each charge DFT relaxed starting structures about the site, and for a full shell that stayed there a learned potential proposed more. The lowest form at the site was taken, which needn't be the lowest in the cell. Where hops were searched, it then settled, step by step, into any lower minimum that it reaches with its electrons kept, either over less than 0.2 eV or, if that minimum is no hop away, by a way no higher than its lowest hop. Values are for the settled form unless they say otherwise. Only forms with the H on metal were searched, and a hydroxyl beside trapped electrons may lie lower. Further electrons count as the defect's if a metal within 4.2 Å of the H has a good share of them, so their trap may be a new bond beside it. Some starts at −1 moved metals or an O by 1 to 3 Å to make room for one, and how fast such a form arises is unknown. The learned potential followed up only the first round of those starts, and only where that gave a new or lower form. A formation energy has the Fermi level at the conduction edge, counts O from ½O₂ and H from ½H₂ at rest, and has Kumagai and Oba's correction for a charge's images. A level (q/q′) is the Fermi level at which those charges tie. Levels are counted from the same method's conduction edge in the perfect cell, with its atoms at rest, so a negative one is in the gap and a positive one in the band. That edge is at Γ, from a 2×2×2 mesh. Electrons that spread over more than a quarter of the atoms are the band's, and give no value. Atoms' shares and charges, lengths and harmonic wavenumbers are r²SCAN's. A free energy adds the ideal gas and three modes for each atom that comes or goes, and no other change in the film's vibrations or edges. To see whether the glass itself had relaxed, each full shell's form was undone, with any missing O put back in the best of up to 25 holes. A form one hop away wasn't, and may include such a gain. It's the end of one of the lowest few hops, and others may end lower. In, Ga and Zn count as bonded to O within 2.65, 2.35 and 2.5 Å, and to H within 2.45, 2.2 and 2.25. A bond to O is broken or made if it passes that by 0.15 Å on both sides. Coordinates are in Å from the O, the vacant site, the H or the middle of two H.", "film's_making": "The film is modelled by 8 cubic, periodic and stoichiometric cells of 168 atoms, with no surface and no hydrogen of their own. A learned potential cooled each from a melt, at 10 K/ps from 1,900 to 700 K, at no pressure. r²SCAN relaxed the cells to zero pressure, though a cube keeps a shear stress of about 1 GPa, and aged them: it put a vacancy (neutral, and +2) or a proton at each O, or a hydride beside each metal atom, relaxed, undid that and relaxed again, and kept any form that was over 0.04 eV lower with no O–O or metal–metal bond. A wider search can still find lower ones. A sputtered or ALD film isn't made so, and its structure may differ.", "known_errors": "At 34 sites r²SCAN's search was repeated with twice the effort and another seed. Of their 60 forms, 49 kept their energy within 0.05 eV. Seven came out lower, by up to 0.4 eV (about 30% of r²SCAN's gap), and four higher, by up to 0.75. Forms in five compositions were relaxed again in cells eight times as large, in r²SCAN at the lower cutoff and with no new search. Some bare vacancies then gave their electrons to the band, and fell by 0.4 to 1.5 eV (30% of r²SCAN's gap or more), so the small cell can hold forms that a film wouldn't. They were all three neutral ones whose filled level lay within 0.3 eV of the conduction edge, three of 13 from there to 0.7, and seven of nine at +1 within 0.6, but none of 13 deeper forms. With electrons kept at the defect, 39 levels moved by 0.05 eV (root mean square; 4% of that gap), and 81 formation energies by 0.06, but 20 others, in which more than five atoms move over 0.5 Å, by 0.18 (15%). At the same structures, 16 r²SCAN levels differed in VASP by 0.04 eV, and 40 formation energies by 0.07 (root mean squares; 3 and 5% of the gap). From each method's conduction edge, 29 levels lay on average 0.57 eV higher in r²SCAN than in the RPA with G₀W₀'s edge, and 0.40 higher in HSE06 (19 and 14% of G₀W₀'s gap). DD-PBE0's and HISS's differed from the RPA's by 2 and 5% of it (root mean squares), though their gaps are 17% wider. Those tests were made before starts that rearrange the film were added at −1. With about twice the starts, that form's energy then stayed within 0.05 eV at 11 of 16 sites, fell at two, by up to 0.7 eV (about half of r²SCAN's gap), and rose at three, by up to 0.5. In cells eight times as large, 20 forms with two electrons trapped beside one H were relaxed again too. Five of the nine whose filled level lay over r²SCAN's conduction edge or within 0.3 eV of it gave them to the band, but none of 11 deeper ones. With their electrons kept, their levels moved by 0.05 eV (root mean square; 3% of r²SCAN's gap). ", "lab_check": "We found no measured thermodynamic level or formation energy of this defect in an amorphous film, so those and their trends with composition are unchecked. In crystalline ZnO, r²SCAN makes H on an O site a shallow donor, as is observed. Five of hydrogen's harmonic wavenumbers in crystalline ZnO and In₂O₃ were 5.3% from measured ones in r²SCAN (root mean square, with the stretches' anharmonicity taken out), which just misses our bar of 5%. This defect's two were 8% low and 5% high. HSE06's gap of amorphous InGaZnO₄ is 21% under measured ones, and DD-PBE0's and HISS's are 8 to 9% over.", "cell": {"atoms": "In42 Ga14 Zn14 O98", "side_Å": 13.01, "film's_density_g/cm³": 6.27}, "site": "cell 1, site 112 (In2Ga), an O that was chosen at random, apart from its cell's others", "that_O_in_the_perfect_film": {"its_metals_(and_how_many_O_each_has)": "Ga at 1.83 Å (4 O), In at 2.11 Å (6 O), In at 2.13 Å (5 O)", "Bader_charge_e": -1.28, "electron's_potential_energy_over_the_mean_at_O_eV": 0.11, "atoms_within_3.5_Å_xyz": "O 0.00 0.00 0.00; Ga -0.36 0.59 -1.70; In 1.44 0.86 1.27; In -1.79 -1.04 0.50; O -2.04 -0.26 -1.53; O 2.42 -1.10 1.35; O 2.64 1.31 -0.44; O 0.41 0.11 3.02; O -0.20 2.41 -1.86; O 1.83 -2.22 -1.14; O -0.43 -2.69 1.54; O -2.51 0.18 2.00; O 0.05 -0.23 -3.34; O 1.18 3.05 1.23"}, "cell's_gap_eV": {"r²SCAN": 1.2, "HSE06": 2.21, "DD-PBE0": 3.0, "HISS": 3.12, "HSE06, relaxed": 2.32}, "calculated_static_permittivity_in_the_correction": 13.9, "charges": [{"charge": "+1", "starting_structures": "28", "hydrogen_is": "H on metal", "hydrogen": [{"nearest_O_Å": 2.518, "its_metals": "Ga at 1.74 Å (4 O), In at 1.91 Å (5 O)", "Bader_charge_e": -0.47}], "from_the_chosen_site_Å": 0.66, "film's_change": {"furthest_move": "O by 1.22 Å", "move_over_0.5_Å": "2 O and 1 In", "bonds_broken": "1 In–O, 1 Ga–O and 1 Zn–O", "bonds_made": "1 In–O and 1 Ga–O"}, "atoms_within_3.5_Å_xyz": "H 0.00 0.00 0.00; Ga 0.06 -0.30 -1.72; In 1.50 0.37 1.12; O -1.74 -0.99 -1.52; O 1.35 -1.74 -1.29; O -0.02 1.60 -2.01; O 0.41 -0.49 2.75; In -2.25 -1.72 0.35; O 2.76 0.78 -0.58; O 1.33 2.53 1.06; O -1.67 2.53 0.53; O 2.43 -1.59 1.10; O -2.50 -0.41 1.88; Ga -1.18 2.85 -1.22; O -0.52 -3.20 1.20", "H's_wavenumbers_cm⁻¹": [1494, 978, 722], "formation_energy_eV": {"r²SCAN": 2.82, "HSE06": 2.97, "DD-PBE0": 3.34, "HISS": 3.72, "HSE06, relaxed": 3.01}, "of_which_the_images'_correction_in_r²SCAN_eV": 0.11, "to_add_for_a_free_energy_eV": {"for its O, against 0.2 bar of O₂": {"100 °C": -0.39}, "for its H, against 0.05 bar of H₂": {"100 °C": 0.31}, "note": "Those two gases can't be in equilibrium together. In H₂, water sets a far lower potential for O, which wasn't calculated."}}, {"charge": "0", "starting_structures": "6, of which 5 gave electrons to the conduction band", "no_form": "Its form gave its electrons to the conduction band at the full cutoff."}, {"charge": "−1", "starting_structures": "69, of which 47 gave electrons to the conduction band, 3 trapped their charge elsewhere in the film and 1 went to another place or bonding", "hydrogen_is": "H on metal", "hydrogen": [{"nearest_O_Å": 2.569, "its_metals": "Ga at 1.59 Å (3 O), In at 2.15 Å (5 O)", "Bader_charge_e": -0.44}], "trapped_electrons": {"of_the_highest_filled_level": "In with 3 O has 35% (and gains 0.92 e)"}, "from_the_chosen_site_Å": 0.56, "film's_change": {"furthest_move": "O by 1.79 Å", "move_over_0.5_Å": "2 O", "bonds_broken": "3 In–O", "bonds_made": "1 In–O and 1 Ga–O"}, "atoms_within_3.5_Å_xyz": "H 0.00 0.00 0.00; Ga -0.65 0.54 -1.35; In 1.19 0.63 1.67; O 2.43 0.83 0.00; O -0.04 2.33 -1.43; In -2.54 -1.29 0.58; O -2.32 1.30 -1.20; O 1.46 -2.44 -0.73; O -0.41 -0.47 -2.92; O 2.00 -1.37 1.76; O 0.00 -0.14 3.25; O 0.92 2.78 1.57; In 3.18 -1.25 -0.14", "H's_wavenumbers_cm⁻¹": [1733, 754, 554], "trapped_electrons'_Kohn–Sham_level_eV": {"r²SCAN": 0.19, "HSE06": -0.19, "DD-PBE0": -0.87, "HISS": -0.49, "HSE06, relaxed": -0.33}, "formation_energy_eV": {"r²SCAN": 4.52, "HSE06": 4.19, "DD-PBE0": 3.89, "HISS": 4.28, "HSE06, relaxed": 4.15}, "of_which_the_images'_correction_in_r²SCAN_eV": 0.1, "to_add_for_a_free_energy_eV": {"for its O, against 0.2 bar of O₂": {"100 °C": -0.39}, "for its H, against 0.05 bar of H₂": {"100 °C": 0.3}, "note": "Those two gases can't be in equilibrium together. In H₂, water sets a far lower potential for O, which wasn't calculated."}}], "level_(+1/−1)_from_the_conduction_edge_eV": {"r²SCAN": 0.85, "HSE06": 0.61, "DD-PBE0": 0.28, "HISS": 0.28, "HSE06, relaxed": 0.57}, "stable_charge_at_the_conduction_edge,_before_any_hop": {"r²SCAN": "+1", "HSE06": "+1", "DD-PBE0": "+1", "HISS": "+1", "HSE06, relaxed": "+1"}, "those_methods_agree_on_it": true, "formation_energy_of_this_site's_vacancy_with_no_H,_before_any_settling_elsewhere,_by_charge_eV": {"+2": {"r²SCAN": 2.38, "HSE06": 2.64, "DD-PBE0": 3.36, "HISS": 3.78, "HSE06, relaxed": 2.67}, "0": {"r²SCAN": 3.89, "HSE06": 3.74, "DD-PBE0": 3.78, "HISS": 4.25, "HSE06, relaxed": 3.73}}, "energy_of_filling_it_from_H₂,_for_each_H,_with_electrons_at_the_conduction_edge_eV": {"from charge 0 to +1": {"r²SCAN": -1.07, "HSE06": -0.77, "DD-PBE0": -0.45, "HISS": -0.53, "HSE06, relaxed": -0.72}, "from charge +2 to +1": {"r²SCAN": 0.44, "HSE06": 0.33, "DD-PBE0": -0.02, "HISS": -0.06, "HSE06, relaxed": 0.34}}, "notes": ["At charge −1, in r²SCAN and HSE06, the highest filled level lies over the conduction edge or within 0.3 eV of it, so in a larger cell the band may take its electrons."], "note_on_the_runs": "A run of rough relaxations has up to four, with the time of all and the steps of the longest.", "run_times": ["rough r²SCAN relaxations of a search, in our DFT code, 14 runs (168 atoms): 60 to 365 s each on 8 vCPUs (AMD EPYC, Intel Xeon).", "relaxations with a learned potential, and not DFT, 2 runs (168 atoms): 7 to 11 s each on one shared H100.", "rough r²SCAN relaxations of a search, in our DFT code, 28 runs (168 atoms): 144 to 2,007 s each on 4 vCPUs (AMD EPYC, Intel Xeon).", "r²SCAN relaxation and single point, in our DFT code, 3 runs (168 atoms): 208 to 944 s each on 8 vCPUs (AMD EPYC, Intel Xeon).", "single points in HSE06, DD-PBE0, HISS, with the search for lower states, in our DFT code, 2 runs (168 atoms): 39 to 50 s each on one H200.", "HSE06 relaxation and single point, in our DFT code, 2 runs (168 atoms): 21 s each on one H200.", "r²SCAN force constants by finite differences, in our DFT code, 3 runs (168 atoms): 267 to 333 s each on 8 vCPUs (AMD EPYC, Intel Xeon).", "single points in HSE06, DD-PBE0, HISS, with the search for lower states, in our DFT code, 2 runs (168 atoms): 51 to 77 s each on one H100.", "HSE06 relaxation and single point, in our DFT code, 2 runs (168 atoms): 29 to 41 s each on one H100.", "the molecule O₂ in each method, in our DFT code (2 atoms): 46 s on one H200.", "the molecule H₂ in each method, in our DFT code (2 atoms): 46 s on one H200.", "r²SCAN relaxation and single point, in our DFT code (168 atoms): 18 s on one H200.", "single points in r²SCAN, HSE06, DD-PBE0, HISS, with the search for lower states, in our DFT code (168 atoms): 128 s on one H200.", "single points in HSE06, with the search for lower states, in our DFT code (168 atoms): 41 s on one H200."]}